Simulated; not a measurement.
{"formula": "TaMnAl", "space_group": "R-3m", "property": "orbital make-up of the electronic states", "method": {"name": "r²SCAN, with Löwdin's projections of the states", "program": "our DFT code", "known_error": "In our tests on 61 crystals, our DFT code and VASP agreed within 0.05 eV on a centre and 1 point on a share nine times in ten, but another choice of orbitals often changes a share by 10 to 60% of itself, and typically moves a centre by 0.1 eV, or by 0.3 for an early metal's d and 0.7 for a metal's p."}, "notes": ["Our DFT code projects the states on free atoms' orbitals, made orthogonal by Löwdin's method, and our own script averages over energy, so counts and shares are approximate.", "A shell's centre is the mean energy of the middle 80% of its filled states, over all its element's atoms, and its marks are the means around their 10% and 90% points. Its count includes its share of the bonds, so a formally empty shell has one too.", "Energies are from the Fermi level, and states are counted down to −12 eV, or −17 for Ta 5d and Al 3p. A shell may have gaps between its marks, so its centre is a mean and needn't be a level. Weight in a distant band can pull a mark far out, and the centre too.", "Densities of states are of both spins, and are converged to about 5%, except beside narrow peaks and in dips. Those at the Fermi level are averaged over about 0.1 eV, so beside a steep edge they take in its tail.", "The rest of the states lies in shells that aren't named, such as most elements' outer s, or in no orbital, as between the atoms. Most metals' empty p shells aren't projected on, so their neighbours' counts and shares take in part of that weight.", "These states are calculated without spin–orbit coupling, which would split Ta 5d.", "The remaining notes are on the crystal's structure and ground state.", "r²SCAN can give a metal moments that are too large, or that the real one lacks, and can choose the wrong order."], "caution": "The crystal's structure or ground state is in some doubt; see the notes after the results.", "structure": {"cell": {"a": 5.007, "c": 36.911}, "sites": [["Ta", "6c", 0, 0, 0.2369], ["Ta", "6c", 0, 0, 0.3183], ["Ta", "6c", 0, 0, 0.4574], ["Mn", "18h", 0.1602, 0.8398, 0.612], ["Al", "3a", 0, 0, 0], ["Al", "6c", 0, 0, 0.1079], ["Al", "9d", 0.5, 0, 0.5]], "relaxed_in": "r²SCAN", "starting_structure": "a calculated one from the Alexandria database"}, "values": {"filled_shells": {"Ta 5d": {"electrons_per_atom": 4.1, "centre_eV": -2.15, "lower_mark_eV": -4.8, "upper_mark_eV": -0.5}, "Mn 3d": {"electrons_per_atom": 5.7, "centre_eV": -2.7, "lower_mark_eV": -4.3, "upper_mark_eV": -0.8}, "Al 3p": {"electrons_per_atom": 2.4, "centre_eV": -4.01, "lower_mark_eV": -8.0, "upper_mark_eV": -1.3}}, "states_at_the_fermi_level_per_eV_per_atom": 0.54, "mean_states_per_eV_per_atom_in_ranges_from_the_fermi_level": {"−1.5 to 0 eV": 0.78, "−0.3 to 0 eV": 0.53, "0 to 0.3 eV": 0.54, "0 to 1.5 eV": 0.78}, "shares_at_the_fermi_level_percent": {"Ta 5d": 44, "Mn 3d": 40, "Al 3p": 6, "the rest": 9}, "states_at_the_fermi_level_per_eV_per_atom_of_its_element": {"Ta 5d": 0.72, "Mn 3d": 0.65, "Al 3p": 0.11}}, "ground_state": {"method": "r²SCAN", "program": "our DFT code", "energy_above_hull_meV_per_atom": 66, "magnetic_order": "antiferromagnetic"}, "notes_on_the_results": {"notes": ["Within 1.5 eV of the Fermi level the density of states, per eV and atom and averaged over about 0.1 eV, is highest (1.15) at the lower end of that range. Within 1.5 eV of the Fermi level it is lowest (0.50) at −0.25 eV.", "The remaining notes are on the crystal's structure and ground state.", "The crystal lies 66 meV per atom above another structure of this formula, one from Alexandria in space group Imma.", "A non-collinear magnetic order, of which none was calculated, is likely to be lower.", "In its magnetic order, a distortion strains the crystal by up to 0.8% and shifts atoms by up to 0.04 Å, which is averaged out in the structure that is given."]}, "run_times": {"this_property": ["Our DFT code, r²SCAN single point with density of states (18 atoms, 192 k-points, 1,350-point k-mesh for the density of states, spin-polarised): 7.7 min on 16 vCPUs (Intel Xeon)."]}}